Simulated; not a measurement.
{"formula": "V5O9", "space_group": "P-1", "property": "relaxed structure and ground state", "method": {"name": "rVV10", "program": "VASP 6.6.1", "in_general": "The crystal is relaxed with density functional theory in VASP, a plane-wave PAW code, using rVV10, a nonlocal van der Waals functional, with spin. DFT starts from a learned potential's guess (PET-MAD or PET-OMat) where that lies near the starting structure, and from the starting structure too where the guess goes far. A few collinear magnetic orders are tried wherever a moment survives, and the relaxation keeps the starting symmetry unless such an order lowers it. All this is at 0 K, for perfectly ordered crystals, without zero-point energy, spin–orbit coupling or a Hubbard U. VASP gives the energies, forces and stresses, and our own optimiser moves the atoms and the cell, with the stress corrected for the finite cutoff.", "caveats": ["This functional's exchange is a GGA's, which makes a magnetic insulator's gap far too narrow, or closes it. In our test rev-vdW-DF2 gave NiCl₂ 1.0 eV, where HSE06 gave 4.2.", "The ground state's runs didn't search the filling of the open d or f shell, so a state of lower energy, perhaps with a gap, may have been missed."]}, "notes": ["This functional's exchange is a GGA's, which makes a magnetic insulator's gap far too narrow, or closes it. In our test rev-vdW-DF2 gave NiCl₂ 1.0 eV, where HSE06 gave 4.2."], "values": {"volume_Å3_per_atom": 10.28, "density_g_per_cm3": 4.6, "formation_energy_eV_per_atom": -2.551, "band_gap_eV": 0.0, "magnetic_order": "ferromagnetic", "net_spin_moment_μB_per_formula_unit": 7.0, "largest_atomic_spin_moment_μB": 1.22}, "structure": {"cell": {"a": 5.527, "b": 7.067, "c": 8.442, "alpha": 69.35, "beta": 75.18, "gamma": 70.95}, "sites": [["V", "1a", 0, 0, 0], ["V", "1c", 0, 0.5, 0], ["V", "2i", 0.2806, 0.1734, 0.58], ["V", "2i", 0.2786, 0.6757, 0.5766], ["V", "2i", 0.3427, 0.6648, 0.204], ["V", "2i", 0.3465, 0.1598, 0.2054], ["O", "2i", 0.0265, 0.6871, 0.7599], ["O", "2i", 0.0631, 0.7036, 0.4194], ["O", "2i", 0.0882, 0.6933, 0.0785], ["O", "2i", 0.2593, 0.9652, 0.138], ["O", "2i", 0.2844, 0.991, 0.7999], ["O", "2i", 0.3091, 0.9706, 0.4596], ["O", "2i", 0.3744, 0.3492, 0.9782], ["O", "2i", 0.4096, 0.3508, 0.3218], ["O", "2i", 0.4141, 0.367, 0.6342]], "relaxed_in": "rVV10", "starting_structure": "a measured one from the Crystallography Open Database", "before_relaxation": {"space_group": "P-1", "cell": {"a": 5.472, "b": 7.002, "c": 8.352, "alpha": 69.5, "beta": 75.09, "gamma": 71.01}, "sites": [["V", "1a", 0, 0, 0], ["V", "1c", 0, 0.5, 0], ["V", "2i", 0.2776, 0.1763, 0.5753], ["V", "2i", 0.2829, 0.6731, 0.5795], ["V", "2i", 0.3466, 0.6634, 0.203], ["V", "2i", 0.35, 0.1549, 0.208], ["O", "2i", 0.0272, 0.6879, 0.7593], ["O", "2i", 0.063, 0.7005, 0.4184], ["O", "2i", 0.085, 0.6939, 0.0793], ["O", "2i", 0.2566, 0.9657, 0.1373], ["O", "2i", 0.2822, 0.9892, 0.8004], ["O", "2i", 0.3109, 0.9667, 0.4596], ["O", "2i", 0.3743, 0.3509, 0.977], ["O", "2i", 0.4056, 0.3499, 0.3226], ["O", "2i", 0.4173, 0.3655, 0.6333]]}}, "measured": ["Measured at an unlisted temperature: a = 5.472 Å, b = 7.002 Å, c = 8.352 Å, α = 69.50°, β = 75.09° and γ = 71.01° (Journal of Solid State Chemistry, 1991; COD 1008536). The relaxed volume is 3.0% larger. In the measured cell, the relaxed fractional coordinates put every atom within 0.05 Å of its measured place."], "notes_on_the_results": {"notes": ["Relaxed V₅O₉: space group P-1, 28 atoms in the primitive cell, 10.28 Å³ per atom, 4.60 g/cm³", "Neighbours: V1, V2, V3, V4, V5 and V6 have 6 O at 1.80 to 2.17 Å [VO₆ octahedron, uneven bonds, angles 77 to 106°]. O1, O2, O3, O4, O5 and O7 have 3 V at 1.80 to 2.10 Å. O6 and O8 have 4 V at 1.98 to 2.17 Å. O9 has 4 V at 1.97 to 2.15 Å. The shortest V–V distance is 2.81 Å.", "Formation energy: −2.551 eV per atom, from bcc V (space group Im-3m) and O₂ molecules.", "Magnetism: ferromagnetic, with a net moment of 7.00 μB per formula unit (μ₀M = 0.567 T). The moments within atomic spheres, whose radii are about 0.4 of each atom's shortest bond and so grow with it, are V1 1.19, V2 1.22, V3 0.95, V4 1.04, V5 1.09, V6 1.16, O1 −0.06, O2 −0.05, O3 −0.05, O4 −0.07, O5 −0.05, O7 −0.05 μB.", "This is the lowest state found from 26 collinear starts. On the structure relaxed from parallel spins, rougher runs with fewer k-points give the states these energies in meV per V, by the share of pairs that are opposed: parallel, 0; all of V3–V4 at 2.81 Å, none of V2–V6 at 2.86 Å, none of V3–V6 at 2.97 Å, none of V4–V5 at 3.03 Å, none of V2–V4 at 3.46 Å, none of V4–V6 at 3.51 Å, none of V2–V5 at 3.53 Å and all of V2–V3 at 5.03 Å, +23; parallel (0.9 to 1.2 μB on only 9/10 of the V), +30. With each relaxed and with the full k-points, the best other state lies 18.9 meV per V higher. The list leaves out further states, from +35 up.", "Band gap (rVV10): none, so it is a metal. The density of states at the Fermi level, averaged over about 0.1 eV, is 0.50 per eV per atom. Its spin polarisation is 100%, in favour of the majority spin. It is a half-metal: the minority spin has a gap of 2.62 eV, with the Fermi level 2.39 eV above the gap's lower edge."]}, "run_times": {"this_calculation": ["The learned potential PET-OMat, first guess at the structure, which DFT may not use (28 atoms): 11 s on 4 vCPUs (AMD EPYC).", "VASP, rVV10 single point, 32 runs: from 2.6 min (28 atoms, 60 k-points, light settings) to 3.3 h (56 atoms, 30 k-points, spin-polarised, light settings) on 32 vCPUs, summing to 17 h.", "The learned potential PET-OMat, finite-difference Hessian to precondition DFT's relaxation, 3 runs: from 14 s (28 atoms) to 24 s (56 atoms) on 4 vCPUs (AMD EPYC), summing to 61 s.", "VASP, rVV10 relaxation, 3 runs (spin-polarised, 8 steps): from 59 min (28 atoms, 80 k-points) to 6.1 h (56 atoms, 40 k-points) on 32 vCPUs (AMD EPYC), summing to 11 h.", "VASP, rVV10 single point with band energies (28 atoms, 168 k-points, bands at 286 k-points, spin-polarised): 1.7 h on 32 vCPUs (AMD EPYC).", "Together these used 956 vCPU-hours."]}}